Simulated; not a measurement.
{"formula": "Ca2RuIrO6", "space_group": "C2/m", "property": "Mössbauer parameters", "of": {"nucleus": "99Ru"}, "method": {"name": "r²SCAN", "program": "dft", "known_error": "In our tests its isomer shifts missed 11 measured ones by 0.06 mm/s on average, of a range of 1.9."}, "notes": ["The parameters are for atoms at rest. Velocities are for the γ ray of 89.4 keV. The coupling is eQVzz, for the excited level's tabulated quadrupole moment Q of +231 mb (Stone, IAEA, INDC(NDS)-0833, 2021).", "The hyperfine field rests on the calculated magnetic order, leaves out its orbital and dipolar parts, which can be as large, and isn't given as a value. In our tests on two oxides, with parallel spins, it was 0.9 and 2.9 times the measured one.", "The isomer shift is against Ru metal, from the density at the nucleus by a straight line that is fitted to the measured shifts of 11 sites. Four of those are complex ions, which we calculated in salts of our own choice. We haven't compared this nucleus's calculated couplings with measured ones.", "Spin–orbit coupling is left out, which can move the gradients at and beside Ir. In our tests it moved some heavy elements' by next to nothing, and Bi's in Bi₂Se₃ by over half.", "The gradients are those of the magnetic state, whose order, uneven filling of the orbitals or slight distortion can give a site a gradient or an asymmetry that the structure's symmetry forbids.", "The gradient at Ru depends on how its open d shell is filled, which spin–orbit coupling, left out here, can change. In our tests on four salts of Fe with nearly degenerate d orbitals, the splittings were mostly 1.6 to 3 times too large.", "The remaining notes are on the crystal's structure and ground state.", "The magnetic orders were compared without spin–orbit coupling, which is strong on Ru and Ir, and can change which is lowest.", "r²SCAN can choose the wrong magnetic order, or give one to a crystal that really has none."], "caution": "The crystal's structure or ground state is in some doubt; see the notes after the results.", "values": {"sites": {"Ru": {"isomer_shift_mm_per_s": -0.22, "quadrupole_coupling_mm_per_s": 0.91, "Vzz_1e21_V_per_m2": 11.7, "asymmetry": 0.24, "Vzz_axis": "at 23° to its shortest bond (to O)", "contact_hyperfine_field_T": null}}}, "structure": {"cell": {"a": 9.762, "b": 3.158, "c": 7.287, "beta": 90.13}, "sites": [["Ca", "4i", 0.249, 0, 0.7519], ["Ru", "2a", 0, 0, 0], ["Ir", "2c", 0, 0, 0.5], ["O", "4i", 0.0743, 0, 0.2486], ["O", "4i", 0.3736, 0, 0.4517], ["O", "4i", 0.3732, 0, 0.052]], "relaxed_in": "r²SCAN", "starting_structure": "a calculated one, made by putting other elements into a structure from the Materials Project or the Crystallography Open Database and relaxing it with the learned potential PET-OMat"}, "ground_state": {"method": "r²SCAN", "program": "dft", "energy_above_hull_meV_per_atom": 6, "magnetic_order": "antiferromagnetic"}, "notes_on_the_results": {"notes": ["At Ru the calculation gives a contact hyperfine field of size 33.1 T.", "By Löwdin's projections, Ru's d orbitals hold 6.23 electrons, and dxy + dx²−y² − (dxz + dyz)/2 − dz² is +0.49, with z along the axis of Vzz. These counts move charge from anions to cations, so they compare only between sites with like neighbours, and to about 0.03 electron. A positive imbalance makes Vzz more positive, but uneven p orbitals, which aren't counted, often outweigh it.", "The remaining notes are on the crystal's structure and ground state.", "In its magnetic order, a distortion strains the crystal by up to 0.5% and shifts atoms by up to 0.02 Å, which is averaged out in the structure that is given.", "Without a U, the gap in r²SCAN of a compound with moments on an open d shell can be several times too narrow."]}, "run_times": {"this_property": ["r²SCAN single point with electric field gradients (20 atoms, 192 k-points, spin-polarised): 29 s on 16 vCPUs (AMD EPYC).", "r²SCAN single point (20 atoms, 192 k-points, spin-polarised): 42 s on 16 vCPUs (AMD EPYC).", "Together these used 19 vCPU-minutes."]}}